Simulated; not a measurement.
{"formula": "Rb3Cd2SnF9", "space_group": "P-3m1", "property": "band gap", "method": {"name": "HSE06, without phonons or spin–orbit coupling, but for the values that name the coupling", "program": "dft", "known_error": "In our tests on 31 oxides and halides of Zn, Cd, Ga, In, Ge, Sn or Sb, HSE06's gap was nearly always narrower than the measured one, by 0.55 eV on average."}, "notes": ["The change that spin–orbit coupling makes to the gap is from HSE06 made self-consistent with it."], "structure": {"cell": {"a": 6.351, "c": 7.838}, "sites": [["Rb", "1a", 0, 0, 0], ["Rb", "2d", "1/3", "2/3", 0.3233], ["Cd", "2d", "1/3", "2/3", 0.8406], ["Sn", "1b", 0, 0, 0.5], ["F", "3e", 0.5, 0, 0], ["F", "6i", 0.1699, 0.8301, 0.6766]], "relaxed_in": "r²SCAN", "starting_structure": "a calculated one from the Alexandria database"}, "values": {"band_gap_eV": 3.34, "gap_type": "indirect", "valence_top_at": "H", "conduction_bottom_at": "A", "least_direct_gap_eV": 4.26, "least_direct_gap_at": "A", "band_gap_with_spin_orbit_eV": 3.33, "least_direct_gap_with_spin_orbit_eV": 4.25}, "ground_state": {"method": "r²SCAN", "program": "dft", "energy_above_hull_meV_per_atom": 55, "band_gap_eV": 2.52, "band_gap_with_spin_orbit_eV": 2.51, "magnetic_order": "none"}, "run_times": {"this_property": ["HSE06 single point with band energies (15 atoms, 36 k-points, bands at 3 k-points): 13 s on 16 vCPUs (AMD EPYC).", "HSE06 single point (15 atoms, 18 k-points): 15 s on 16 vCPUs (Intel Xeon).", "HSE06+SOC single point (15 atoms, 18 k-points): 1.8 min on 16 vCPUs (Intel Xeon).", "Together these used 35 vCPU-minutes."]}}